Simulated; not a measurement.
{"formula": "Ca5Pd2Sn", "space_group": "I4/mcm", "property": "relaxed structure and formation energy", "method": {"name": "r²SCAN", "program": "dft", "known_error": "On alloys and other crystals with few anions or none in our tests, it missed measured formation enthalpies by 0.05 eV per atom and volumes by 1.5% on average. Its competing phases and elements may have used any of our builds. Put on one zero, their energies agreed within 0.13 meV per atom in nine of ten, but about one magnetic run in fifty ended in another state."}, "notes": ["A learned potential took the relaxation's first steps, and DFT finished it. No distortion of lower symmetry was looked for, except any that an order of spins or orbitals brings, so the crystal may be unstable against one.", "The values with spin–orbit coupling rest on a further run, with no atom moved and the spins started along c. All the others leave it out.", "The hull is built from a list of measured and predicted phases of these elements, in the same method. Most of those were relaxed by a learned potential and then loosely by DFT, which in a few left the potential's cell as it was.", "In our tests the cohesive energies of 22 transition metals missed by 0.4 eV per atom on average, and a compound carries its elements' errors in proportion.", "The states at the Fermi level are averaged over about 0.1 eV.", "A label such as Ca1 counts that element's sites, in the structure's order.", "The formation energy is relative to fcc Ca, fcc Pd (ferromagnetic in r²SCAN, unlike the real metal; the moments lower that metal by about 10 meV per Pd atom) and grey Sn.", "Our list of phases has no other structure of this formula, so none was compared.", "r²SCAN puts grey tin, the reference for Sn, about 0.1 eV per atom too far below white tin, the metal (against the real difference in Mehl et al., arXiv:2010.07168). So a metal's formation energy can be about 0.1 eV too high for each Sn atom, as our fit to measured intermetallics also finds, with a wide scatter. That changes its energy above the hull only where elemental Sn is a competing phase."], "caution": "Some of these results are doubtful; see the notes after them.", "structure": {"cell": {"a": 7.878, "c": 14.424}, "sites": [["Ca", "4c", 0, 0, 0], ["Ca", "16l", 0.1699, 0.6699, 0.137], ["Pd", "8h", 0.3765, 0.8765, 0], ["Sn", "4a", 0, 0, 0.25]], "relaxed_in": "r²SCAN", "before_relaxation": {"source": "a calculated one from the Alexandria database", "space_group": "I4/mcm", "cell": {"a": 7.92, "c": 14.444}, "sites": [["Ca", "4c", 0, 0, 0], ["Ca", "16l", 0.169, 0.669, 0.1364], ["Pd", "8h", 0.3746, 0.8746, 0], ["Sn", "4a", 0, 0, 0.25]]}}, "values": {"formation_energy_eV_per_atom": -0.67, "energy_above_hull_meV_per_atom": 6, "cohesive_energy_eV_per_atom": 3.4, "band_gap_eV": 0.0, "states_at_fermi_level_per_eV_per_atom": 0.57, "unenhanced_sommerfeld_coefficient_mJ_per_K2_per_mol_of_atoms": 1.34, "density_g_per_cm3": 3.95, "volume_Å3_per_atom": 27.97, "magnetic_order": "ferromagnetic", "kind_of_order_is_decided_in_this_method": false, "net_moment_μB_per_formula_unit": 0.37, "formation_energy_with_spin_orbit_eV_per_atom": -0.668, "band_gap_with_spin_orbit_eV": 0.0, "states_at_fermi_level_with_spin_orbit_per_eV_per_atom": 0.56, "dimensions_of_bonding": 3, "is_polar": false, "nearest_neighbours_Å": {"Pd–Pd": 2.75, "Ca–Pd": 3.03, "Ca–Sn": 3.35}, "neighbours": {"Ca1": "4 Pd at 3.12 Å, 8 Ca at 3.53 Å and 2 Sn at 3.61 Å", "Ca2": "3 Pd (1 at 3.03 and 2 at 3.06 Å), 2 Sn at 3.35 Å and 4 Ca (2 at 3.53, 1 at 3.72 and 1 at 3.79 Å)", "Pd": "1 Pd at 2.75 Å and 8 Ca (2 at 3.03, 4 at 3.06 and 2 at 3.12 Å)", "Sn": "10 Ca (8 at 3.35 and 2 at 3.61 Å)"}, "lowest_mixture_of_other_formulas": [{"formula": "Ca3Pd2", "space_group": "R-3", "share_of_atoms": 0.625, "formation_energy_eV_per_atom": -0.621, "structure_is_from": "the Materials Project"}, {"formula": "Ca2Sn", "space_group": "Pnma", "share_of_atoms": 0.375, "formation_energy_eV_per_atom": -0.766, "structure_is_from": "the Materials Project"}], "energy_above_that_mixture_meV_per_atom": 6}, "notes_on_the_results": {"notes": ["The relaxed crystal is itself among the listed phases, one from Alexandria.", "The magnetic order is undecided, since no order with opposed spins was tried. DFT often gives a metal weak moments that the real one lacks, so this one's may not be real."]}, "run_times": {"relaxation_and_ground_state": ["The learned potential PET-MAD, first guess at the structure, which DFT may not use (16 atoms): 10 s on 4 vCPUs (AMD EPYC).", "r²SCAN single point, 5 runs (16 atoms): from 15 s (75 k-points, light settings) to 35 s (75 k-points, spin-polarised, light settings) on 4 vCPUs (AMD EPYC), summing to 2.2 min.", "r²SCAN single point (16 atoms, 200 k-points, spin-polarised): 31 s on 16 vCPUs (AMD EPYC).", "r²SCAN relaxation, 2 runs (16 atoms, 5×5×5 k-mesh): 12 s (4 steps) and 42 s (spin-polarised, 5 steps) on 16 vCPUs (AMD EPYC).", "r²SCAN single point with band energies (16 atoms, 200 k-points, bands at 61 k-points, spin-polarised): 39 s on 16 vCPUs (AMD EPYC).", "r²SCAN single point with density of states (16 atoms, 75 k-points, 600-point k-mesh for the density of states, spin-polarised): 32 s on 16 vCPUs (AMD EPYC).", "r²SCAN+SOC single point with density of states (16 atoms, 75 k-points, 600-point k-mesh for the density of states): 1.7 min on 16 vCPUs (AMD EPYC).", "Together these used 78 vCPU-minutes."]}}